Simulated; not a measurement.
{"property": "adsorption energy beyond DFT", "adsorbate": "HNMe2", "adsorbate_name": "dimethylamine", "adsorbate_formula": "C2H7N", "surface": "α-cristobalite SiO₂(101) with 4.9 single silanols per nm²", "series": ["Adsorption of ammonia and the methylamines on α-cristobalite SiO₂(101) with 4.9 single silanols per nm², changing the number of methyl groups", "Adsorption of the secondary amines on α-cristobalite SiO₂(101) with 4.9 single silanols per nm², changing the alkyl groups", "Adsorption of HNMe2 on hydroxylated crystalline oxides, changing the oxide", "Adsorption of HNMe2 on hydroxylated SiO₂, changing its form and face", "Adsorption of HNMe2 on the metals, nitrides and oxides that meet in selective deposition, changing the surface", "Adsorption of HNMe2 on α-cristobalite SiO₂(101), changing how the surface is ended"], "definition": "The energy of the slab with one adsorbate, less those of the relaxed clean slab and the free adsorbate, so that a negative one means binding. It has no zero-point, thermal or spin–orbit term.", "slab": "The slab was cut from the bulk crystal, with two sheets of tetrahedra. Its lowest layers are held at the bulk's places, and their cut bonds are capped with H. Its top was annealed with the learned potential PET-MAD-S 1.6, and r²SCAN+rVV10 then chose among several forms. Its cell has 64 O, 32 Si and 16 H, and one adsorbate on one side, which is 0.61 per nm².", "structures": "A value beyond DFT is from single points on r²SCAN+rVV10's lattice and structures, and not at its own minimum. The structure with the adsorbate is the lowest found in which it stays whole, from poses that learned potentials proposed. No atom of it is within bonding distance of the surface. It accepts 1 hydrogen bond.", "methods": {"RPA": "Exact exchange and the RPA's correlation on PBEsol's orbitals, with PAW, cutoffs of 570 eV for the orbitals and 200 eV for the response, and the DFT code's own corrections for that cutoff and for the mesh. It takes the whole slab, without spin, in a cell 22 Å high, with the Γ point, and the free adsorbate in a box. rSE adds renormalised single excitations.", "CCSD(T)-corrected": "The slab's value in RPA+rSE, plus CCSD(T)'s less RPA+rSE's on the slab's atoms that lie round the adsorbate, which are cut alike from the clean slab. With H on their 11 cut bonds they make a cluster of 2 separate pieces, H14O13Si7 and H2O. CCSD(T) is MP2, extrapolated from triple- and quadruple-zeta sets with half of the counterpoise correction, plus its difference from MP2 in the smaller set, with frozen cores, frozen natural orbitals and a tolerance of 1 meV. The sets are correlation-consistent, with diffuse functions on N and O. The cluster's RPA is extrapolated like its MP2, and its functionals take the larger set.", "the functionals": "Plane-wave PAW DFT, with a dipole correction and Gaussian smearing of 0.01 eV, extrapolated to none. r²SCAN+rVV10 relaxed the slabs at a cutoff of 570 eV with the Γ point. rev-vdW-DF2, RPBE-D3, HSE06-D3 and ωB97M-V are self-consistent single points on those structures, at 510 eV (570 for ωB97M-V). D3 is the dftd3 library's, with zero damping for RPBE and Becke–Johnson damping for HSE06. The free adsorbate is in a box, at Γ, relaxed from a conformer that the learned potential OrbMol chose. The DFT code's cutoffs are the middle of a smooth edge, and its single points have its search for lower electronic states. The slab's runs have no spin, and that with the adsorbate was tested for a magnetic state."}, "known_errors": {"beyond DFT": "Against 14 measured energies of small molecules on hydroxylated silica, CCSD(T)-corrected erred by 0.43 eV (79%) on average, nearly all by binding too strongly, which missed our marks; r²SCAN+rVV10 erred by 0.51 eV (95%) in the same cases. All but one set a powder against the best site of one patch of glass, which is a hollow or a strained Si. In tests of convergence alone, a finer mesh or a higher response cutoff moved the RPA by 0.01 eV (1%) on average. A larger cluster moved the corrected value by 0.01 eV (1%). It also keeps the difference between RPA+rSE in plane waves and in Gaussians, which was 0.02 eV (2%) on average and 0.09 eV at most.", "the functionals": "Against 14 measured energies of small molecules on hydroxylated silica, r²SCAN+rVV10 failed our check. It missed them by 0.51 eV on average (95% of their mean), mostly binding too strongly, and changes between like cases by 0.30 eV (326%). The other methods' errors in the energies were 83% in rev-vdW-DF2, 78% in RPBE-D3, 101% in HSE06-D3 and 93% in ωB97M-V. All but one of those cases set a powder against the best site of a small patch of glass, which has deep hollows and strained Si. They leave out additions across a Si–O bond, by a rule made after the first results. On quartz, the one crystal, r²SCAN+rVV10's error was 5%. In 76 adsorptions of molecules on silicon and, less often, its oxide and nitride, mostly weak ones, the mean differences from our values corrected to CCSD(T) were 8% (0.05 eV) for r²SCAN+rVV10, 10% for rev-vdW-DF2, 12% for ωB97M-V, 15% for RPBE-D3 and 17% for HSE06-D3. In 70 random cases, two searches that were at least as thorough as this one differed by over 0.05 eV in five (by up to 1.2 eV, or about 50%), and in a sixth only one of them found a minimum with the molecule whole. So a lower structure is missed in a few per cent or more. In 25 cases, 1.3 to 2 times the area moved the energy by 0.02 eV on average (1%), and 0.19 at most. In 27 cases on nine crystalline faces, a slab half as thick again moved it by 0.01 eV on average (1%) and 0.08 at most, but on rutile TiO₂(110) the thickness moved it by up to 0.3 eV (12%)."}, "adsorption_energy_eV": {"CCSD(T)-corrected": -0.81, "RPA+rSE": -0.84, "RPA": -0.73, "r²SCAN+rVV10": -0.89, "rev-vdW-DF2": -0.86, "RPBE-D3": -0.82, "HSE06-D3": -0.87, "ωB97M-V": -0.8}, "agreement": "All the methods agree on the sign.", "by_how_much_each_binds_more_than_that_CCSD(T)_value_percent": {"RPA+rSE": 4, "RPA": -10, "r²SCAN+rVV10": 10, "rev-vdW-DF2": 6, "RPBE-D3": 1, "HSE06-D3": 7, "ωB97M-V": -1}, "parts_of_RPA+rSE_eV": {"without_correlation": 0.03, "RPA_correlation": -0.76, "single_excitations": -0.11}, "the_cluster": {"adsorption_energy_on_it_alone_eV": {"r²SCAN+rVV10": -0.78, "ωB97M-V": -0.67, "Hartree–Fock": -0.07, "MP2": -0.71, "RPA": -0.6, "RPA+rSE": -0.7, "CCSD(T)": -0.67}, "the_slab's_CCSD(T)_value_with_r²SCAN+rVV10_in_place_of_RPA+rSE_eV": -0.78, "whole_counterpoise_correction_of_extrapolated_MP2_eV": 0.015, "largest_T1_diagnostic": 0.012, "structure": {"about": "In Å, with z along the outward normal. The cluster's last 11 H are its caps.", "adsorbate": ["C 0.00 0.00 0.00", "N 0.48 0.48 -1.29", "C 1.65 1.35 -1.17", "H -0.86 -0.65 -0.15", "H 0.77 -0.55 0.55", "H -0.32 0.85 0.61", "H 0.72 -0.32 -1.87", "H 1.96 1.68 -2.17", "H 2.49 0.84 -0.69", "H 1.38 2.23 -0.59"], "cluster": ["O -0.52 -1.32 -5.35", "Si 0.29 0.08 -5.43", "O 3.01 -1.90 -5.16", "O -0.68 1.32 -5.10", "Si 5.14 1.01 -4.86", "Si 1.36 4.19 -4.85", "O 2.83 3.57 -4.59", "O -0.23 -3.81 -4.48", "O 5.22 2.58 -4.49", "Si -1.09 -2.45 -4.36", "Si 4.38 3.95 -4.38", "O 1.50 0.09 -4.34", "Si 2.82 -0.78 -4.00", "Si -0.97 2.44 -3.94", "O 4.08 0.23 -3.92", "O 0.31 3.44 -3.88", "O -0.97 -1.85 -2.85", "O 4.62 4.65 -2.92", "O -4.38 1.41 -2.91", "H -1.27 -2.41 -2.14", "H 5.53 4.61 -2.59", "H -3.45 1.43 -2.63", "O 2.62 -1.49 -2.55", "O -1.35 1.78 -2.54", "H 2.59 -2.45 -2.54", "H -0.61 1.21 -2.02", "H 0.87 0.24 -6.79", "H 3.60 -2.62 -5.36", "H 4.70 0.80 -6.26", "H 6.49 0.47 -4.60", "H 0.94 3.98 -6.26", "H 1.48 5.63 -4.53", "H -0.29 -4.74 -4.71", "H -2.48 -2.85 -4.70", "H 4.84 4.90 -5.43", "H -2.16 3.23 -4.35", "H -4.56 1.02 -3.77"]}}, "run_times": ["r²SCAN+rVV10 and ωB97M-V on capped clusters or the free adsorbate, in a quadruple-zeta basis, in the DFT code (47 atoms): 9 s on one H200.", "r²SCAN+rVV10 and ωB97M-V on capped clusters or the free adsorbate, in a quadruple-zeta basis, in the DFT code (10 atoms): 5 s on 16 vCPUs (AMD EPYC).", "MP2 on capped clusters or the adsorbate, in triple- and quadruple-zeta bases, in the DFT code (47 atoms): 161 s on one H200.", "MP2 on capped clusters or the adsorbate, in triple- and quadruple-zeta bases, in the DFT code (10 atoms): 8 s on 16 vCPUs (AMD EPYC).", "the RPA on PBEsol's orbitals, for capped clusters or the adsorbate, in triple- and quadruple-zeta bases, in the DFT code (37 atoms): 163 s on one H200.", "the RPA on PBEsol's orbitals, for capped clusters or the adsorbate, in triple- and quadruple-zeta bases, in the DFT code (10 atoms): 9 s on 16 vCPUs (Intel Xeon).", "CCSD(T) on capped clusters or the free adsorbate, in a triple-zeta basis, in the DFT code (47 atoms): 39 s on one H200.", "CCSD(T) on capped clusters or the free adsorbate, in a triple-zeta basis, in the DFT code (10 atoms): 8 s on 16 vCPUs (AMD EPYC).", "the RPA on PBEsol's orbitals, in the DFT code, 2 runs (112 to 122 atoms): 83 to 84 s each on one H200.", "the RPA on PBEsol's orbitals, for the free adsorbate, in the DFT code (10 atoms): 26 s on one H100."]}